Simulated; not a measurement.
{"formula": "Ga4Al", "space_group": "P4/mmm", "property": "Bader charges", "method": {"name": "r²SCAN, with Bader's analysis of the density", "program": "our DFT code", "known_error": "In our tests on over 100 crystals, our DFT code's and VASP's mean charges of an element differed by 0.01 e in the median, and by about 0.3 e at most, in perchlorates, where our DFT code's match a calculation with all the electrons."}, "notes": ["A Bader charge is not an oxidation state: in a salt it's usually smaller, and in an alloy it also counts how the atoms share the space.", "Our own script averages the atoms' charges, and gives any maximum of the density on a bond between two like atoms of a non-metal or metalloid to those atoms.", "Electrons between the atoms, as in an electride, count as an atom's unless the density has a maximum there."], "values": {"mean_charges_e": {"Ga": -0.23, "Al": 0.92}, "mean_basin_volumes_Å3": {"Ga": 21.0, "Al": 11.8}}, "structure": {"cell": {"a": 5.93, "c": 2.719}, "sites": [["Ga", "4j", 0.2805, 0.2805, 0], ["Al", "1b", 0, 0, 0.5]], "relaxed_in": "r²SCAN", "starting_structure": "a calculated one from the Alexandria database"}, "ground_state": {"method": "r²SCAN", "program": "our DFT code", "energy_above_hull_meV_per_atom": 94, "magnetic_order": "none"}, "notes_on_the_results": {"notes": ["The remaining notes are on the crystal's structure and ground state.", "The crystal's relaxation began in space group P4/mcc with 10 atoms in the primitive cell, and ended within 0.03 Å of the higher symmetry of space group P4/mmm."]}, "run_times": {"this_property": ["Our DFT code, r²SCAN single point with Bader charges (5 atoms, 882 k-points): 9 s on 4 vCPUs (AMD EPYC)."]}}